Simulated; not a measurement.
{"formula": "Mo0.95Ru0.05S2", "space_group": "R3m", "property": "random alloy", "of": {"alloy": "Mo1-xRuxS2", "x": 0.05}, "method": {"name": "r²SCAN+rVV10 on a special quasirandom cell of 60 atoms, at 0 K and without the entropy of mixing; the gap is HSE06's without spin–orbit coupling, from that cell's highest filled level to its lowest empty one", "program": "The DFT code, and icet 4.0 for the arrangement", "known_error": "In our tests on 13 compounds of Ru, Rh or Os without moments, to which it gave under 2.3 eV, HSE06's gap was always wider than the measured one, by 0.35 eV on average."}, "notes": ["The gap is that of one small arrangement, whose outermost levels may lie on a few atoms, so it can differ in a larger cell.", "In our tests two codes' mixing energies differed by up to 1.3 meV per atom, which here would be 0.08 eV in the interaction parameter.", "The cell holds a single Ru atom, so it shows an isolated impurity and no clusters.", "The distances are means over each shared site's 6 nearest atoms.", "The formation energy is relative to bcc Mo, hcp Ru and orthorhombic S₈."], "structure": {"cell": {"a": 3.179, "c": 18.565}, "sites": [[{"Mo": 0.95, "Ru": 0.05}, "3a", 0, 0, 0], ["S", "3a", 0, 0, 0.2499], ["S", "3a", 0, 0, 0.4168]], "relaxed_in": "r²SCAN+rVV10", "starting_structure": "one between the relaxed MoS2 and RuS2, both begun in the structure of MoS2, which is a measured one from the Crystallography Open Database"}, "values": {"band_gap_eV": 1.03, "mixing_energy_meV_per_atom": 11.1, "interaction_parameter_eV_per_shared_site": 0.704, "formation_energy_eV_per_atom": -0.941, "density_g_per_cm3": 4.92, "volume_Å3_per_atom": 18.05, "volume_above_vegards_law_percent": 0.3, "mean_nearest_neighbour_distances_Å": {"Mo–S": 2.4, "Ru–S": 2.37}}, "ground_state": {"method": "r²SCAN+rVV10", "program": "dft", "energy_above_hull_meV_per_atom": 38}, "notes_on_the_results": {"notes": ["By a learned potential, RuS2 would distort in this structure and gain 52 meV per atom. Its energy and volume leave that out, while the alloy's cell was free to distort, so the mixing energy may be too low, and the departure from Vegard's law may be the distortion's.", "Among measured and predicted phases the hull is of MoS2 (P6_3/mmc) and RuS2 (Pa-3), and lies 27 meV per atom below the end members in this structure, from which the mixing energy is taken.", "Neither end member was found to have moments, and the cell was calculated without spin. Another cell, which was started with parallel spins on Ru, gave a mixing energy of 13.1 meV per atom, at x = 0.05.", "The structure is the supercell's average, in MoS2's symmetry, and the atoms lie up to 0.27 Å from its sites. A learned potential took the relaxation's first steps, and DFT finished it."]}, "run_times": {"this_property": ["r²SCAN+rVV10 single point (3 atoms, 196 k-points, spin-polarised): 3 s on 4 vCPUs (AMD EPYC).", "r²SCAN+rVV10 relaxation, 2 runs (3 atoms): 4 s (196 k-points, 8 steps) and 4 s (722 k-points, 3 steps) on 4 vCPUs (AMD EPYC).", "r²SCAN+rVV10 single point with band energies, 2 runs (3 atoms, 196 k-points): 3 s (bands at 38 k-points) and 4 s (bands at 151 k-points) on 4 vCPUs (AMD EPYC).", "The learned potential PET-MAD, first guess at the structure, which DFT may not use (3 atoms): 15 s on 4 vCPUs (AMD EPYC).", "r²SCAN+rVV10 single point, 7 runs: from 5 s (3 atoms, 784 k-points, light settings) to 12 s (3 atoms, 784 k-points, spin-polarised, light settings) on 4 vCPUs (Intel Xeon), summing to 65 s.", "r²SCAN+rVV10 single point, 4 runs: from 4 s (6 atoms, 392 k-points, spin-polarised, light settings) to 12 min (60 atoms, 180 k-points, spin-polarised) on 16 vCPUs, summing to 19 min.", "r²SCAN+rVV10 relaxation, 5 runs: from 6 s (3 atoms, 864 k-points, spin-polarised, 8 steps) to 8.7 min (60 atoms, 48 k-points, spin-polarised, 4 steps) on 16 vCPUs, summing to 14 min.", "r²SCAN+rVV10 relaxation, 5 runs (3 atoms): from 8 s (256 k-points, spin-polarised, 3 steps) to 18 s (338 k-points, spin-polarised, 7 steps) on 4 vCPUs (Intel Xeon), summing to 60 s.", "r²SCAN+rVV10 single point with band energies (3 atoms, 864 k-points, bands at 396 k-points): 19 s on 4 vCPUs (Intel Xeon).", "r²SCAN+rVV10 single point with band energies, 3 runs (60 atoms, 3×3×3 k-mesh): from 89 s (bands at 15 k-points) to 5.5 min (bands at 119 k-points) on 16 vCPUs (Intel Xeon), summing to 9.4 min.", "The learned potential PET-OMat, relaxations of the shaken end members, with the choice of their supercell (60 atoms): 1.9 min on 4 vCPUs (AMD EPYC).", "icet and the learned potential PET-OMat, search for a special quasirandom structure, and its relaxation to start DFT from (60 atoms): 27 s on 4 vCPUs (AMD EPYC).", "r²SCAN+rVV10 relaxation, unconverged, 2 runs (60 atoms, 48 k-points, 6 steps): 5.3 min (spin-polarised) and 7.2 min on 16 vCPUs.", "HSE06 single point with band energies (60 atoms, 8 k-points, bands at 2 k-points): 3.5 min on 32 vCPUs (Intel Xeon).", "Together these used 17 vCPU-hours.", "Its runs, timed or not, include those on its pure end members."]}}